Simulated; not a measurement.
{"formula": "Mg4Ag5Al", "space_group": "P4/mmm", "property": "plasma frequency and Fermi velocity", "method": {"name": "r²SCAN", "program": "The DFT code and BoltzTraP2 26.3.1", "known_error": "In our tests on 28 metals, its plasma frequencies missed the measured ones by 13% in the median and were mostly too high, most of all in the magnets Fe and FeSn, at 1.7 and 2.6 times the measured."}, "notes": ["BoltzTraP2 interpolated the bands from 768 irreducible k-points. The sums over the Fermi surface are at 300 K, without spin–orbit coupling. The plasma frequency is Drude's, unscreened. All electrons are taken to have one mean free path λ, which isn't calculated. Correlations that make electrons heavier are left out."], "values": {"plasma_frequency_eV": 7.39, "rms_fermi_velocity_1e5_m_per_s": 12.2, "resistivity_times_mean_free_path_1e-16_ohm_m2": 11.4, "lowest_plasma_frequency_eV": 7.12, "highest_plasma_frequency_eV": 7.53, "resistivity_times_mean_free_path_along_best_axis_1e-16_ohm_m2": 10.6, "resistivity_times_mean_free_path_along_worst_axis_1e-16_ohm_m2": 13.3}, "structure": {"cell": {"a": 3.231, "c": 16.859}, "sites": [["Mg", "2g", 0, 0, 0.1017], ["Mg", "2g", 0, 0, 0.3043], ["Ag", "1c", 0.5, 0.5, 0], ["Ag", "2h", 0.5, 0.5, 0.2037], ["Ag", "2h", 0.5, 0.5, 0.4089], ["Al", "1b", 0, 0, 0.5]], "relaxed_in": "r²SCAN", "starting_structure": "a calculated one from the Alexandria database"}, "ground_state": {"method": "r²SCAN", "program": "dft", "energy_above_hull_meV_per_atom": 18, "magnetic_order": "none"}, "notes_on_the_results": {"notes": ["The plasma frequency is 7.53 eV in the ab plane and 7.12 along c, with a root mean square of 7.39. On their own k-mesh, these sums have 0.25 states per eV and atom at the Fermi level.", "The resistivity times λ is 10.6 × 10⁻¹⁶ Ω m² in the ab plane and 13.3 along c, with a harmonic mean of 11.4."]}, "run_times": {"this_property": ["r²SCAN single point with band energies (10 atoms, 288 k-points, bands at 56 k-points): 18 s on 4 vCPUs (AMD EPYC).", "r²SCAN single point with band energies, 6 runs (10 atoms, 288 k-points): from 8 s (bands at 132 k-points) to 17 s (bands at 320 k-points) on 16 vCPUs (AMD EPYC), summing to 86 s.", "BoltzTraP2, band interpolation and Boltzmann transport, 4 runs (10 atoms, 9 bands): from 19 s (132 irreducible k-points) to 27 s (304 irreducible k-points) on 4 vCPUs (AMD EPYC), summing to 90 s.", "Together these used 30 vCPU-minutes."]}}